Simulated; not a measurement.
{"formula": "CoGe", "space_group": "C2/m", "property": "magnetic ground state among collinear orders", "method": {"name": "r²SCAN", "program": "dft", "known_error": "On metals of V to Ni other than oxides and halides in our tests, it told rightly whether a magnet has a net moment or is an antiferromagnet in 82 of 96, made strong magnets' net moments 14% too large on average, and gave moments to 13 of 22 that have no magnetic order. Its competing phases and elements may have used any of our builds. Put on one zero, their energies agreed within 0.13 meV per atom in nine of ten, but about one magnetic run in fifty ended in another state."}, "notes": ["The moments are spins alone, and a site's is that within a sphere whose radius is about 0.4 of its atom's shortest bond.", "A crystal with this formula and space group has been made, but this one began from another, predicted structure, and needn't have the same arrangement of atoms.", "r²SCAN puts the magnetic metals Cr, Fe and Co too low in energy beside many of their compounds, so one that has been made can seem unstable, most of all where that element is among its competing phases.", "Plain r²SCAN's moments in the antiferromagnetic metals that we tested were about right where the measured ones are large, but 1 to 2 μB too high where those are about 2 μB or less. Plain r²SCAN also gives moments, small or large, to many metals that have no magnetic order."], "caution": "Some of these results are doubtful; see the notes after them.", "structure": {"cell": {"a": 8.495, "b": 2.917, "c": 4.047, "beta": 103.25}, "sites": [["Co", "4i", 0.1128, 0, 0.299], ["Ge", "4i", 0.3786, 0, 0.1955]], "relaxed_in": "r²SCAN", "starting_structure": "a calculated one from the Alexandria database"}, "values": {"magnetic_order": "antiferromagnetic", "kind_of_order_is_decided_in_this_method": true, "net_moment_μB_per_formula_unit": 0.0, "site_moments_μB": {"Co": [0.63, -0.63]}, "list_of_orders": [{"order": "the ground state's order (spins opposed in none of the Co–Co pairs at 2.74 Å, none at 2.77 Å, none at 2.89 Å and all at 2.92 Å)", "energy_meV_per_magnetic_atom": -4.6}, {"order": "parallel spins (0.4 μB on Co)", "energy_meV_per_magnetic_atom": 0}, {"order": "spins opposed in all of the Co–Co pairs at 2.74 Å, none at 2.77 Å, none at 2.89 Å and all at 2.92 Å", "energy_meV_per_magnetic_atom": 0.0}, {"order": "spins opposed in none of the Co–Co pairs at 2.74 Å, all at 2.77 Å, none at 2.89 Å and all at 2.92 Å (0.5 μB on Co)", "energy_meV_per_magnetic_atom": 0.9}]}, "ground_state": {"method": "r²SCAN", "program": "dft", "energy_above_hull_meV_per_atom": 175}, "notes_on_the_results": {"notes": ["By their coarse meshes of k-points, the list's energies can be several meV off.", "The crystal lies 175 meV per atom above another structure of this formula, one built by analogy with a form of NiGe, in space group Pnma.", "Another structure of this formula, one from the Materials Project in space group P2_13, lies 90 meV per atom below the crystal.", "Spins are parallel out to 2.78 Å, and opposed in half of the Co–Co pairs at 2.91 Å and in half at 3.99 Å. The spins form alternating (010) layers, 1.5 Å apart.", "This is the lowest state found from 14 collinear starts. The list's distances and energies, per Co, are from rougher runs with fewer k-points, on the structure relaxed from parallel spins. With the two compared states relaxed and with the full k-points, this state lies 6.7 meV per Co below parallel spins. The list leaves out further states, from +2.9 up."]}}